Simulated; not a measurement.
{"formula": "LiAg3Ru2O6", "space_group": "C2/m", "property": "magnetocrystalline anisotropy and orbital moments", "method": {"name": "r²SCAN with spin–orbit coupling, by second variation with a local stand-in for r²SCAN's exchange–correlation kernel in the spins' response", "program": "dft", "known_error": "On 20 ferromagnetic metals in our tests, given their measured structures and orders, it had the measured easy direction for 15 and the anisotropy constant within a factor of two for 10, but another order can reverse its sign."}, "notes": ["These values belong to the calculated collinear order, which may well not be the real one, and another order would have others.", "The finest k-mesh has 1,960 points, with 89 empty bands and a smearing of 0.1 eV.", "An element's sites are numbered as they come in the structure.", "The remaining notes are on the crystal's structure and ground state.", "Without a U, r²SCAN can turn an insulating oxide or halide with moments into a metal.", "r²SCAN can give a metal moments that are too large, or that the real one lacks, and can choose the wrong order."], "caution": "The crystal's structure or ground state is in some doubt; see the notes after the results.", "structure": {"cell": {"a": 5.174, "b": 8.957, "c": 6.569, "beta": 105.13}, "sites": [["Li", "2a", 0, 0, 0], ["Ag", "2d", 0, 0.5, 0.5], ["Ag", "4h", 0, 0.1682, 0.5], ["Ru", "4g", 0, 0.3331, 0], ["O", "4i", 0.4059, 0, 0.1684], ["O", "8j", 0.1187, 0.1742, 0.8318]], "relaxed_in": "r²SCAN", "starting_structure": "a measured one from the Crystallography Open Database"}, "values": {"anisotropy_constant_MJ_per_m3": null}, "ground_state": {"method": "r²SCAN", "program": "dft", "energy_above_hull_meV_per_atom": 0, "magnetic_order": "ferromagnetic", "kind_of_order_is_decided_in_this_method": false}, "notes_on_the_results": {"notes": ["None of the figures below is given as a value, since it is an oxide or a halide that comes out as a metal, which is often false and then spoils the anisotropy.", "Spin–orbit coupling is added to the collinear state by second variation. In r²SCAN the spin moments within atomic spheres are Ru 1.18, O1 0.13, O2 0.13 μB. The net spin moment gives μ₀M = 0.32 T.", "The easiest direction comes out as [1 0 0.01]. Spins along b cost 0.034 meV per magnetic atom more, and along [0.31 0 1], the hardest, 3.465. The barrier between the first two is K = 0.07 MJ/m³, to within about 0.03 from the k-points and their smearing.", "Orbital moments within atomic spheres, in second variation, with the spins along [1 0 0.01] and then along b, and positive where parallel to the atom's spin: Ag1 0.000 and 0.003; Ag2 0.002 and 0.001; Ru 0.046 and 0.046; O1 0.004 and 0.006; O2 0.006 and 0.004 μB.", "The remaining notes are on the crystal's structure and ground state.", "The magnetic order is undecided, since the lowest states are too close to rank with confidence.", "The ground state leaves out spin–orbit coupling, which is strong on Ru, and can change or remove the moments, and with them the order and any gap."]}, "run_times": {"this_property": ["r²SCAN single point with force-theorem magnetic anisotropy, 2 runs (12 atoms, 245 k-points, spin-polarised): 35 s and 2.4 min (1,960-point k-mesh for the non-self-consistent bands) on 16 vCPUs (AMD EPYC).", "pymatgen, Ewald sums of magnetic dipoles: 1 s on 4 vCPUs (Intel Xeon).", "Together these used 48 vCPU-minutes."]}}